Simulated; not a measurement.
{"subject": "Diffusion of one Os adatom at an A step (with a square microfacet) of Os(0001)", "series": ["Adatoms at an A step (with a square microfacet) of Os(0001), in which the adatom changes", "Os adatoms at an A step (with a square microfacet) of metals' close-packed faces, in which the substrate's metal changes", "Metals' own adatoms at an A step (with a square microfacet) of metals' close-packed faces, in which the metal changes"], "substrate": "The cell has Os₁₀₈ and one adatom, in 8.19 × 19.40 Å at 90°, and is 24.6 Å high. It was cut from the hcp crystal (a = 2.731 Å in r²SCAN+rVV10, and r²SCAN+rVV10's c/a of 1.578), with close-packed rows along x, and its lowest 54 atoms are held. The slab is the vicinal (1 0 -1 8) face, whose straight steps have no kinks and lie only four or five rows apart. The clean slab was relaxed in each semilocal method, also from one random shake, which found nothing lower by over 0.02 eV. No other reconstruction was tried, whatever the real face does.", "method": {"r²SCAN+rVV10": "Plane-wave PAW in the DFT code, with a cutoff of 570 eV (the middle of a smooth one), 4 × 2 k-points shifted off Γ, Gaussian smearing of 0.15 eV extrapolated to zero, and a dipole correction. Spin is collinear, with a free moment. Each site and saddle is converged to 0.03 eV/Å on DFT's own forces, and each saddle's DFT curvature along its path is negative or nearly zero, unless a doubt says otherwise. Forces had an SCF tolerance of 1e-6 eV an atom, which is looser than the default. Each energy had the default, and the program's search for lower electronic states.", "PBEsol": "Converged in the same way at its own lattice constant (-0.1%), with a cutoff of 420 eV. Its points began at r²SCAN+rVV10's, and it had no search of its own for other sites or paths.", "RPBE": "Converged in the same way at its own lattice constant (+1.2%), with a cutoff of 420 eV. Its points began at r²SCAN+rVV10's, and it had no search of its own for other sites or paths.", "search": "The learned potential PET-MAD-S v1.6.0, corrected to this case's 37 r²SCAN+rVV10 points, proposed the structures. From 18 unlike places it found 7 sites and traced 5 paths between sites, and 2 exchanges with one surface atom, of which DFT followed the lowest if it came within about 0.6 eV of the hops. Every energy here is DFT's, but which sites a saddle joins, and the stability of each point in other directions, rest on that corrected potential.", "left_out": "The energies have no zero-point or thermal part, and no spin–orbit coupling. The cell is neutral, and the surface has no defects but those named."}, "known_errors": ["Against 5 measured barriers along steps, r²SCAN+rVV10's median error is 35% (0.27 eV), and against 10 measured Ehrlich–Schwoebel barriers it is 0.15 eV (120% of their mean size), with 0.68 eV the worst. PBEsol's are 39% and 136%, and RPBE's 30% and 98%. Always guessing the median measured value would err by 18% and 0.05 eV (44%), so both miss our marks. It was noticed afterwards that one measured descent probably counts from a trap at the step's brink. Counted so, r²SCAN+rVV10's median error falls to 0.10 eV (85%), which still misses. Real steps have kinks, at which descent can be easier. On flat faces, mostly of metals, r²SCAN+rVV10's barriers have a median error of 26% against 87 measurements, which misses our mark of 20%.", "Against 26 measured adsorption energies of metal atoms, nearly all on metals, r²SCAN+rVV10's median error is 26% (0.53 eV; always guessing the measured median gives 15%), and it binds too strongly in 21. That misses our mark of 10%.", "A harder search from other starts, begun on another potential, was made for 7 random cases of this sort (1 slower one had not ended, and may do worse). It changed none of 27 barriers by over 0.03 eV, and 1 more had a value in only one of the searches. Rearranged structures are only met by chance, and it met one over 0.1 eV below the usual search's lowest in none of those cases.", "In 4 random cases at steps, one more layer with a finer k-mesh and more vacuum changed barriers by a mean of 0.02 eV (4% of their mean size) and at most 0.05 eV, and adsorption energies by a mean of 0.01 eV (1% or less of their mean size) and at most 0.01 eV. It changed one case's Ehrlich–Schwoebel barriers by more, from +0.09 to -0.06 eV by a hop, and from -0.07 to -0.16 by exchange. Wider terraces weren't tried. "], "meanings": "An adsorption energy is from the clean slab and the free atom, and is negative where the atom binds. The terrace's hop runs along the step, between the first and second rows behind the edge's own. A barrier for descending counts from the lowest site at the brink, or from the terrace's if the brink has none. An Ehrlich–Schwoebel barrier is the descent's saddle less that of the terrace's hop. In an exchange the adatom takes the place of an atom of the edge, and pushes it out to the step's foot. Exchange on the terrace and along the foot isn't covered, though on some (100) faces it is the terrace's easier move.", "energies_eV": {"barrier for hopping along the step's foot": {"r²SCAN+rVV10": 1.67, "PBEsol": 1.851, "RPBE": 1.666}, "barrier for descending by a hop": {"r²SCAN+rVV10": 1.067, "PBEsol": 1.172, "RPBE": 0.999}, "barrier for descending by exchange": {"r²SCAN+rVV10": 0.919, "PBEsol": 1.042, "RPBE": 0.998}, "adsorption energy at the step's foot": {"r²SCAN+rVV10": -8.224, "PBEsol": -9.072, "RPBE": -7.318}}, "agreement_between_methods": ["The barrier for hopping along the step's foot spans 0.185 eV among these 3 methods, or 11% of their mean size.", "The adsorption energy at the step's foot spans 1.754 eV among these 3 methods, or 21% of their mean size.", "Of descent by a hop and descent by exchange, descent by exchange is lower in r²SCAN+rVV10 and PBEsol, while the two lie within 0.02 eV in RPBE.", "They agree on the sign of each energy that more than one of them gives."], "rates_per_second": {"about": "At 25, 100, 250 and 400 °C, for crossing one copy of that saddle from the site that its barrier counts from, by transition-state theory with no tunnelling or recrossing. Every method takes r²SCAN+rVV10's prefactors, which treat the adatom alone, on a held slab, as a quantum harmonic oscillator. The prefactors haven't been checked against measurements, and an error of 0.1 eV in a barrier changes a rate 49-fold at 25 °C and 5.6-fold at 400 °C.", "hopping on the terrace": {"prefactor": "4.1e12, 4.0e12, 4.0e12, 4.0e12 (from vibrations of 3.3, 3.4 and 5.7 THz at the site, and 3.5 and 4.7 THz across the saddle)", "r²SCAN+rVV10": "2.0e-2, 1.5e1, 2.8e4, 1.8e6", "PBEsol": "1.1e-3, 1.5e0, 5.5e3, 5.2e5", "RPBE": "9.0e-3, 7.9e0, 1.8e4, 1.3e6", "fastest_over_slowest": "17, 9.7, 5, 3.5"}, "hopping along the step's foot": {"prefactor": "6.3e12, 6.3e12, 6.2e12, 6.2e12 (from vibrations of 3.2, 3.5 and 5.2 THz at the site, and 1.9 and 4.9 THz across the saddle)", "r²SCAN+rVV10": "3.7e-16, 1.7e-10, 5.1e-4, 2.0e0", "PBEsol": "3.3e-19, 6.3e-13, 9.2e-6, 8.6e-2", "RPBE": "4.4e-16, 2.0e-10, 5.6e-4, 2.1e0", "fastest_over_slowest": "1.3e3, 3.2e2, 61, 24"}, "descending by a hop": {"prefactor": "4.8e12, 4.8e12, 4.7e12, 4.7e12 (from vibrations of 2.9, 3.5 and 5.8 THz at the site, and 3.1 and 4.1 THz across the saddle)", "r²SCAN+rVV10": "4.4e-6, 1.9e-2, 2.5e2, 4.8e4", "PBEsol": "7.5e-8, 7.1e-4, 2.4e1, 7.9e3", "RPBE": "6.3e-5, 1.5e-1, 1.1e3, 1.6e5", "fastest_over_slowest": "8.4e2, 2.2e2, 46, 20"}, "descending by exchange": {"prefactor": "4.1e12, 4.0e12, 4.0e12, 4.0e12 (assumed to be that for hopping on the terrace, so these rates may be tenfold off or more)", "r²SCAN+rVV10": "1.2e-3, 1.6e0, 5.6e3, 5.3e5", "PBEsol": "9.9e-6, 3.4e-2, 3.7e2, 6.3e4", "RPBE": "5.5e-5, 1.3e-1, 9.7e2, 1.3e5", "fastest_over_slowest": "1.2e2, 46, 15, 8.3"}}, "sites_and_saddles_in_r²SCAN+rVV10": {"terrace site": {"nearest_neighbours_A": "3 Os at 2.38", "distance_beyond_the_edge's_row_A": -2.97, "height_over_the_edge's_row_A": 1.75, "most_displaced_atom_of_the_slab": "Os, by 0.18 Å", "adatom's_Bader_charge_e": -0.17, "adatom's_Hirshfeld_moment_muB": 0.03, "cell's_moment_muB": 1.28, "change_in_the_work_function_eV": -0.32, "atoms_around_the_adatom_A": "Os 0.00 0.00 0.00; Os -1.49 1.19 -1.42; Os 1.49 1.19 -1.42; Os 0.00 -1.33 -1.98; Os 0.00 3.38 -1.05; Os -2.76 -1.22 -2.04; Os 2.76 -1.22 -2.04; Os 0.00 0.80 -3.73"}, "saddle on the terrace": {"nearest_neighbours_A": "1 Os at 2.34, 1 Os at 2.35, 1 Os at 2.79", "distance_beyond_the_edge's_row_A": -3.5, "height_over_the_edge's_row_A": 1.85, "most_displaced_atom_of_the_slab": "Os, by 0.21 Å", "adatom's_Bader_charge_e": -0.14, "adatom's_Hirshfeld_moment_muB": 1.41, "cell's_moment_muB": 3.29, "change_in_the_work_function_eV": -0.28, "adatom's_rough_share_of_the_motion_along_the_path": 0.91, "atoms_around_the_adatom_A": "Os 0.00 0.00 0.00; Os -0.93 -0.82 -1.98; Os 0.62 1.79 -1.39; Os 1.88 -0.70 -1.94; Os -2.24 1.67 -1.46; Os 0.49 -2.98 -2.54; Os 3.28 1.67 -1.50; Os -0.85 1.33 -3.71; Os -0.86 3.90 -1.03"}, "site at the brink": {"energy_over_the_terrace_site_eV": -0.281, "nearest_neighbours_A": "1 Os at 2.36, 1 Os at 2.37, 1 Os at 2.45", "distance_beyond_the_edge's_row_A": -0.5, "height_over_the_edge's_row_A": 1.75, "most_displaced_atom_of_the_slab": "Os, by 0.19 Å", "adatom's_Bader_charge_e": -0.21, "adatom's_Hirshfeld_moment_muB": 0.0, "cell's_moment_muB": 0.41, "change_in_the_work_function_eV": -0.3, "atoms_around_the_adatom_A": "Os 0.00 0.00 0.00; Os -1.50 1.00 -1.54; Os 1.50 1.00 -1.54; Os 0.00 -1.40 -2.02; Os 2.76 -1.31 -2.08; Os -2.76 -1.31 -2.08; Os 0.00 0.70 -3.72"}, "saddle of the descent by a hop": {"energy_over_the_terrace_site_eV": 0.786, "nearest_neighbours_A": "2 Os at 2.34", "distance_beyond_the_edge's_row_A": 0.88, "height_over_the_edge's_row_A": 1.75, "most_displaced_atom_of_the_slab": "Os, by 0.10 Å", "adatom's_Bader_charge_e": -0.11, "adatom's_Hirshfeld_moment_muB": 1.35, "cell's_moment_muB": 0.64, "change_in_the_work_function_eV": -0.28, "adatom's_rough_share_of_the_motion_along_the_path": 0.85, "atoms_around_the_adatom_A": "Os 0.00 0.00 0.00; Os 1.41 -0.44 -1.81; Os -1.41 -0.44 -1.81; Os 0.00 -2.62 -2.37; Os 0.00 -0.63 -4.05; Os 1.37 1.69 -3.51; Os -1.37 1.69 -3.51"}, "saddle of the descent by exchange": {"energy_over_the_terrace_site_eV": 0.638, "nearest_neighbours_A": "1 Os at 2.33, 2 Os at 2.47", "distance_beyond_the_edge's_row_A": -0.36, "height_over_the_edge's_row_A": 1.19, "most_displaced_atom_of_the_slab": "Os, by 1.48 Å, with its neighbours 1 Os at 2.33, 1 Os at 2.41, 1 Os at 2.43 Å", "adatom's_Bader_charge_e": -0.12, "adatom's_Hirshfeld_moment_muB": 0.89, "cell's_moment_muB": 0.72, "change_in_the_work_function_eV": -0.01, "adatom's_rough_share_of_the_motion_along_the_path": 0.47, "atoms_around_the_adatom_A": "Os 0.00 0.00 0.00; Os -1.29 1.79 -0.73; Os 0.88 -1.67 -1.59; Os 2.16 0.62 -1.03; Os -1.86 -1.58 -1.51; Os 0.87 0.45 -3.26; Os -3.35 0.59 -1.03; Os -1.82 0.47 -3.14; Os -0.45 2.81 -2.77"}, "site at the step's foot": {"nearest_neighbours_A": "2 Os at 2.48, 2 Os at 2.56, 1 Os at 2.69", "distance_beyond_the_edge's_row_A": 2.26, "height_over_the_edge's_row_A": -0.05, "most_displaced_atom_of_the_slab": "Os, by 0.09 Å", "adatom's_Bader_charge_e": -0.11, "adatom's_Hirshfeld_moment_muB": -0.01, "cell's_moment_muB": 0.55, "change_in_the_work_function_eV": -0.08, "atoms_around_the_adatom_A": "Os 0.00 0.00 0.00; Os -1.43 -0.07 -2.03; Os 1.43 -0.07 -2.03; Os -1.35 -2.13 -0.43; Os 1.35 -2.13 -0.43; Os 0.00 2.21 -1.54; Os 0.00 -2.41 -2.60; Os -2.75 2.23 -1.61; Os 2.75 2.23 -1.61; Os 0.00 1.16 -3.99"}, "saddle along the step's foot": {"energy_over_the_terrace_site_eV": 0.041, "nearest_neighbours_A": "1 Os at 2.40, 1 Os at 2.61, 1 Os at 2.72, 1 Os at 2.73", "distance_beyond_the_edge's_row_A": 2.81, "height_over_the_edge's_row_A": -0.01, "most_displaced_atom_of_the_slab": "Os, by 0.20 Å", "adatom's_Bader_charge_e": -0.01, "adatom's_Hirshfeld_moment_muB": 1.83, "cell's_moment_muB": 2.59, "change_in_the_work_function_eV": -0.11, "adatom's_rough_share_of_the_motion_along_the_path": 0.96, "atoms_around_the_adatom_A": "Os 0.00 0.00 0.00; Os -0.02 -0.59 -2.33; Os -0.01 -2.54 -0.61; Os 1.34 1.64 -1.71; Os -1.37 1.64 -1.71; Os 2.72 -0.58 -2.25; Os -2.76 -0.58 -2.25; Os 2.73 -2.74 -0.59; Os -2.76 -2.74 -0.59"}}, "clean_surface": {"work_function_eV": {"r²SCAN+rVV10": 5.12, "PBEsol": 5.11, "RPBE": 4.85}}, "free_atom": {"moment_muB": {"r²SCAN+rVV10": 4.0, "PBEsol": 4.0, "RPBE": 4.0}}, "run_times": ["r²SCAN+rVV10 relaxation of a bulk metal in the DFT code (2 atoms): 18 s on 8 vCPUs (AMD EPYC).", "r²SCAN+rVV10 relaxation of a clean slab (108 atoms): 120 s on one H100.", "search for sites and paths on the learned potential PET-MAD-S v1.6.0 (109 atoms): 361 s on 8 vCPUs (AMD EPYC).", "r²SCAN+rVV10 single points that steer the search in the DFT code, 5 runs (109 atoms): 40 to 85 s each on one H100.", "search for sites and paths on the learned potential PET-MAD-S v1.6.0, corrected to the DFT points so far, 2 runs (109 atoms): 449 to 482 s each on 8 vCPUs (AMD EPYC, Intel Xeon).", "r²SCAN+rVV10 points that settle a minimum, and its search for lower states, in the DFT code, 3 runs (109 atoms): 120 to 203 s each on one H100.", "r²SCAN+rVV10 points that settle a saddle, and its search for lower states, in the DFT code, 4 runs (109 atoms): 150 to 2,317 s each on one H100.", "r²SCAN+rVV10 single point of a clean slab, with the search for lower states, in the DFT code (108 atoms): 113 s on one H100.", "r²SCAN+rVV10 states of a free atom in the DFT code (1 atoms): 363 s on 8 vCPUs (AMD EPYC).", "r²SCAN+rVV10 single points for the adatom's vibrations in the DFT code, 6 runs (109 atoms): 67 to 134 s each on one H100.", "PBEsol relaxation of a bulk metal in the DFT code (2 atoms): 9 s on 8 vCPUs (AMD EPYC).", "PBEsol relaxation of a clean slab, 2 runs (108 atoms): 11 to 28 s each on one H100.", "PBEsol single point of a clean slab, with the search for lower states, in the DFT code (108 atoms): 26 s on one H100.", "PBEsol states of a free atom in the DFT code (1 atoms): 23 s on 8 vCPUs (AMD EPYC).", "PBEsol points that settle a minimum, and its search for lower states, in the DFT code, 3 runs (109 atoms): 36 to 46 s each on one H100.", "PBEsol points that settle a saddle, and its search for lower states, in the DFT code, 4 runs (109 atoms): 52 to 137 s each on one H100.", "RPBE relaxation of a bulk metal in the DFT code (2 atoms): 9 s on 8 vCPUs (AMD EPYC).", "RPBE relaxation of a clean slab, 2 runs (108 atoms): 13 to 44 s each on one H100.", "RPBE single point of a clean slab, with the search for lower states, in the DFT code (108 atoms): 28 s on one H100.", "RPBE states of a free atom in the DFT code (1 atoms): 55 s on 8 vCPUs (AMD EPYC).", "RPBE points that settle a minimum, and its search for lower states, in the DFT code, 3 runs (109 atoms): 44 to 53 s each on one H100.", "RPBE points that settle a saddle, and its search for lower states, in the DFT code, 4 runs (109 atoms): 61 to 81 s each on one H100."]}